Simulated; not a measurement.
{"formula": "KNa2RhH6", "space_group": "P-3m1", "property": "refractive index and optical absorption", "method": {"name": "r²SCAN by independent particles, moved to HSE06's gap, without excitons, local fields, phonons or spin–orbit coupling", "program": "dft", "known_error": "In our tests on 54 crystals with direct gaps over 1.2 eV, it missed the refractive index measured below the gap by 3% on average, while Abbe numbers were about a quarter too high, and absorption near the edge was often only half the measured."}, "notes": ["If this gap lies between the filled and the empty d levels of Rh, excitations within that shell can absorb light far below it.", "The onsets share the error of HSE06's gap. In our tests on 13 compounds of Ru, Rh or Os without moments, to which it gave under 2.3 eV, HSE06's gap was always wider than the measured one, by 0.35 eV on average.", "The remaining notes are on the crystal's structure and ground state.", "The gap in r²SCAN is typically 20 to 30% too narrow, by our tests."], "caution": "Some of these results are doubtful; see the notes after them.", "values": {"refractive_index_at_long_wavelengths": 1.69, "electronic_permittivity": 2.86, "refractive_index_at_589_nm": 1.74, "refractive_index_at_589_nm_by_polarisation": {"across c": 1.74, "along c": 1.75}, "birefringence_at_long_wavelengths": 0.013, "birefringence_at_589_nm": 0.01, "abbe_number": 19, "onset_of_direct_absorption_at_1_per_μm_eV": 4.04, "onset_above_band_gap_eV": 0.16, "onset_of_direct_absorption_at_10_per_μm_eV": 5.0, "direct_absorption_at_589_nm_per_μm": 0, "efficiency_of_an_ideal_solar_cell_0.5_μm_thick_by_direct_absorption_percent": 0.0}, "structure": {"cell": {"a": 5.291, "c": 6.616}, "sites": [["K", "1a", 0, 0, 0], ["Na", "2d", "1/3", "2/3", 0.4277], ["Rh", "1b", 0, 0, 0.5], ["H", "6i", 0.1453, 0.8547, 0.6504]], "relaxed_in": "r²SCAN", "starting_structure": "a calculated one from the Alexandria database"}, "ground_state": {"method": "r²SCAN", "program": "dft", "energy_above_hull_meV_per_atom": 36, "magnetic_order": "none"}, "notes_on_the_results": {"notes": ["Every transition is moved up by 0.66 eV, which makes the least direct gap 3.88 eV, as in HSE06. That is also its band gap.", "The transition across r²SCAN's least direct gap, at Γ, is forbidden or nearly so: its Kane energy 2|p|²/m is under 0.01 eV. The first transition at that point whose mean Kane energy is 1 eV or more lies 1.26 eV higher.", "Some polarisation reaches 1 per μm at 3.99 eV, and at 4.33 eV all of them do, a spread of 0.34 eV. By axis, it is first reached at 3.99 eV across c and 4.33 eV along c.", "Up to 11 eV, the mean ε₂, smoothed by 0.1 eV, has 5 peaks, of which the lowest in energy and the most prominent are 4.6 at 5.3 eV, 4.4 at 5.9 eV, 4.8 at 6.9 eV and 2.0 at 9.6 eV.", "Spin–orbit coupling, which is left out, narrows the least direct gap by 0.06 eV, and may move the onsets by as much."]}, "run_times": {"this_property": ["HSE06 single point with band energies (10 atoms, 36 k-points, bands at 3 k-points): 14 s on 16 vCPUs (Intel Xeon).", "r²SCAN single point with independent-particle optics (10 atoms, 135 k-points, 64 bands, k·p interpolation between the k-points): 29 s on 4 vCPUs (Intel Xeon).", "r²SCAN single point with independent-particle optics (10 atoms, 135 k-points, 1 k-point for the optics, 23 empty bands): 9 s on 4 vCPUs (Intel Xeon).", "Together these used 6.3 vCPU-minutes."]}}